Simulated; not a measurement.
{"formula": "FePd2Au2", "space_group": "I4/mmm", "property": "magnetic moments under pressure", "method": {"name": "r²SCAN, from cells of slightly less and more volume with the shape and atoms relaxed, at 0 K", "program": "dft", "known_error": "In our tests of r²SCAN on three strongly magnetic metals, the net moment's fall with pressure was within 12% of the measured one in two of them, but three times too small in YFe₂, and in 29 crystals whose d ln m/d ln V was 1 or more, another meta-GGA found no magnetic order in half, and typically differed by a factor of two in the rest."}, "notes": ["The values leave out spin–orbit coupling.", "The remaining notes are on the crystal's structure and ground state.", "r²SCAN puts the magnetic metals Cr, Fe and Co too low in energy beside many of their compounds, so one that has been made can seem unstable, most of all where that element is among its competing phases.", "r²SCAN can give a metal moments that are too large, or that the real one lacks, and can choose the wrong order."], "caution": "The crystal's structure or ground state is in some doubt; see the notes after the results.", "structure": {"cell": {"a": 2.907, "c": 18.445}, "sites": [["Fe", "2a", 0, 0, 0], ["Pd", "4e", 0, 0, 0.4142], ["Au", "4e", 0, 0, 0.1939]], "relaxed_in": "r²SCAN", "starting_structure": "a calculated one from the Alexandria database"}, "values": {"log_moment_slope_with_log_volume": 0.23, "hydrostatic_bulk_modulus_GPa": 164}, "ground_state": {"method": "r²SCAN", "program": "dft", "energy_above_hull_meV_per_atom": 3, "magnetic_order": "antiferromagnetic", "kind_of_order_is_decided_in_this_method": false}, "notes_on_the_results": {"notes": ["With 2% less and more volume (steps of 0.02 in ln V), and the shape and atoms relaxed, in the same magnetic order, the pressure changes by +3.48 and −3.10 GPa, which is a bulk modulus of 164 GPa. Each 1% of volume changes a by 0.35% and c by 0.29%.", "The integral of the spin density's size, which is 0.85 μB per atom, changes by −0.46% when squeezed and by +0.44% when stretched, so d ln m/d ln V is 0.23.", "The remaining notes are on the crystal's structure and ground state.", "The magnetic order is undecided, since the lowest states are too close to rank with confidence."]}, "run_times": {"this_property": ["r²SCAN relaxation in a fixed cell, 7 runs (10 atoms, 576 k-points, spin-polarised): from 12 s to 17 s (both of those: 3 steps) on 16 vCPUs (AMD EPYC), summing to 1.7 min."]}}